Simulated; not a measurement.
{"material": "GaN with Gd on 8.33% of the cation sites, as a (0001) film at -3% biaxial strain", "wanted": "its permittivity, stiffness and piezoelectric constants", "series": ["GaN with 4 X on cation sites, in a cell of 48 formula units, as a film at -3% strain: the element X changes", "GaN with 4 Gd on cation sites, in a cell of 48 formula units, as a film: the strain changes", "GaN with n Gd on cation sites, in a cell of 48 formula units, as a film at -3% strain: the number n changes"], "method": "Plane-wave PAW DFT in our DFT code, at 0 K, in a neutral periodic cell of 48 formula units, Ga44Gd4N48, with a smooth cutoff centred at 570 eV (510 in HSE06). Structures were searched with the learned potential PET-MAD, and relaxed on the forces of r²SCAN+rVV10. The cations are in one fixed quasi-random arrangement. The film is a bulk cell with no surfaces, whose plane is held at this strain from the same composition's stress-free wurtzite phase (positive is tensile). Its height is free. The 4f shell of Gd is held in the core. Values in r²SCAN, PBEsol and LDA are each relaxed again in that functional, on its own lattice. Gaps are between the last filled and the first empty level on four k-points that include Γ, after a search for lower electronic states, and HSE06's are on the r²SCAN+rVV10 structures. Optical permittivities and Born charges are by perturbation theory, on k-points that our DFT code refines. The ions' harmonic response, the stiffness and the Berry phases are by finite differences on a shifted 2×2×2 k-mesh.", "definitions": "Permittivities are relative and at fixed strain, stiffnesses are at fixed field, and piezoelectric constants are the proper ones. All are those of one domain, with no part from moving walls, hopping defects or a change of phase. Axis 3 is c, from a cation to the anion that it bonds along c, and the tensors are averaged about it. d33f = e33/C33 and e31f = e31 − e33·C13/C33 are a clamped film's, kt² = e33²/(e33² + ε₀·ε33·C33), and the sound speed is the longitudinal one at open circuit. Stiffnesses are the slopes of the stress in the strained state, and C13 is that of σ3. The effective polar frequency is that at which one vibration with all the Born charges' strength would give the ions' part of the permittivity. The shifts are means along axis 3, for a field or a strain along it, and linearity is tested only there. Coordinations are Hoppe's effective ones.", "known_errors": ["Mean errors of r²SCAN+rVV10 against measurements at room temperature, with marks that were set beforehand: undoped wurtzites' stiffness, 5% on 15 values (mark 10%); undoped wurtzites' piezoelectric constants, 17% on 6 values (mark 20%); undoped wurtzites' static permittivity, 8% on 5 values (mark 15%); d33 in wurtzite alloys other than AlScN, 57% on 4 values (mark 30%), which misses; their gain in d33, 37% on 6 changes with doping (mark 50%); wurtzites' optical permittivity, 12% on 11 values (mark 10%) and 37% on 5 changes with doping (mark 50%), which misses.", "For GaN alone, the sizes were off by these amounts: static permittivity +0 to +1% (2 values); stiffness −2 to +5% (5 values); optical permittivity +1% (1 value).", "Most alloys' measured values are films' or resonators', and laboratories differ by up to about half, so that error may not all be the method's. Strained films, GaN's piezoelectric constants and hosts other than AlN, GaN and ZnO weren't checked against measurements.", "Against denser k-meshes, in three alloys, the semilocal permittivities, stiffnesses and e33 moved by 0.2% at most, and the shears' e by under 2%.", "In 8 polar cells VASP, along our DFT code's patterns of shifts, differed on average by 12.6% in the ions' part of ε33, 1.2% in e33 and 0.3% in C33.", "In 12 nitride alloys, the standard deviation between two or three quasi-random arrangements was 0 to 8% in e33, 1 to 12% in d33f and 0 to 5% in ε33."], "phases": {"wurtzite": {"static_permittivity_33": {"r²SCAN+rVV10": 11.06, "r²SCAN": 11.16, "PBEsol": 11.67, "LDA": 11.23}, "static_permittivity_11": {"r²SCAN+rVV10": 9.63, "r²SCAN": 9.66, "PBEsol": 10.18, "LDA": 9.86}, "optical_permittivity_33": {"r²SCAN+rVV10": 5.85, "r²SCAN": 5.84, "PBEsol": 6.35, "LDA": 6.18}, "optical_permittivity_11": {"r²SCAN+rVV10": 5.49, "r²SCAN": 5.47, "PBEsol": 5.97, "LDA": 5.81}, "e33_C_per_m2": {"r²SCAN+rVV10": 0.52, "r²SCAN": 0.46, "PBEsol": 0.48, "LDA": 0.55}, "e31_C_per_m2": {"r²SCAN+rVV10": -0.7, "r²SCAN": -0.68, "PBEsol": -0.68, "LDA": -0.71}, "e15_C_per_m2": {"r²SCAN+rVV10": -0.51, "r²SCAN": -0.48, "PBEsol": -0.48, "LDA": -0.51}, "d33f_pm_per_V": {"r²SCAN+rVV10": 1.33, "r²SCAN": 1.19, "PBEsol": 1.29, "LDA": 1.38}, "e31f_C_per_m2": {"r²SCAN+rVV10": -0.86, "r²SCAN": -0.82, "PBEsol": -0.83, "LDA": -0.89}, "thickness_coupling_kt2_percent": {"r²SCAN+rVV10": 0.7, "r²SCAN": 0.5, "PBEsol": 0.6, "LDA": 0.8}, "C33_GPa": {"r²SCAN+rVV10": 392, "r²SCAN": 387, "PBEsol": 372, "LDA": 397}, "C11_GPa": {"r²SCAN+rVV10": 355, "r²SCAN": 354, "PBEsol": 337, "LDA": 356}, "C12_GPa": {"r²SCAN+rVV10": 171, "r²SCAN": 167, "PBEsol": 162, "LDA": 173}, "C13_GPa": {"r²SCAN+rVV10": 125, "r²SCAN": 120, "PBEsol": 119, "LDA": 129}, "C44_GPa": {"r²SCAN+rVV10": 74, "r²SCAN": 75, "PBEsol": 70, "LDA": 74}, "sound_speed_along_c_km_per_s": {"r²SCAN+rVV10": 7.7, "r²SCAN": 7.67, "PBEsol": 7.51, "LDA": 7.66}, "gap_eV": {"r²SCAN+rVV10": 2.42, "r²SCAN": 2.42, "PBEsol": 1.95, "LDA": 2.17, "HSE06": 3.3}, "lattice_constants_A": {"r²SCAN+rVV10": [3.138, 5.323], "r²SCAN": [3.145, 5.333], "PBEsol": [3.142, 5.332], "LDA": [3.113, 5.286]}, "what_explains_them_in_r²SCAN+rVV10": {"c_over_a": 1.696, "mean_u": 0.3699, "least_and_most_buckling_of_a_column_A": [0.55, 0.76], "volume_per_cation_site_A3": 22.7, "density_g_per_cm3": 6.66, "by_element": {"Ga": {"coordination": 4.0, "bond_A": 1.927, "bader_charge_e": 1.66, "born_charge_11_33_e": [2.62, 2.79], "shift_against_N_pm_per_MV_per_cm": 0.22, "shift_against_N_pm_per_percent_of_strain": 0.54}, "Gd": {"coordination": 4.0, "bond_A": 2.199, "bader_charge_e": 1.88, "born_charge_11_33_e": [3.25, 3.38], "shift_against_N_pm_per_MV_per_cm": 0.29, "shift_against_N_pm_per_percent_of_strain": 3.01}, "N": {"coordination": 3.8, "bond_A": 1.934, "bader_charge_e": -1.68, "born_charge_11_33_e": [-2.67, -2.84]}}, "mean_stress_in_the_plane_GPa": -12.5, "effective_polar_frequency_11_33_per_cm": [563, 534], "ions'_part_of_the_permittivity_33": {"linear": 5.21, "between fields of ±1 MV/cm": 5.21}, "with_the_ions_clamped": {"e33_C_per_m2": -1.01, "C33_GPa": 469}, "ions'_part_of_e33_C_per_m2": {"linear": 1.53, "between strains of ±0.5%": 1.53}}}}, "changes": {"from": "GaN with Gd on 8.33% of the cation sites, as a (0001) film at 0% biaxial strain", "the wurtzite phase's static permittivity along c": {"r²SCAN+rVV10": -0.55, "r²SCAN": -0.55, "PBEsol": -0.64, "LDA": -0.6, "methods_agree_on_the_sign": "yes"}, "the wurtzite phase's e33, in C/m²": {"r²SCAN+rVV10": -0.52, "r²SCAN": -0.52, "PBEsol": -0.54, "LDA": -0.54, "methods_agree_on_the_sign": "yes"}, "the wurtzite phase's d33 with its plane clamped, in pm/V": {"r²SCAN+rVV10": -1.78, "r²SCAN": -1.75, "PBEsol": -1.95, "LDA": -1.86, "methods_agree_on_the_sign": "yes"}, "the wurtzite phase's thickness coupling kt², in %": {"r²SCAN+rVV10": -2.4, "r²SCAN": -2.2, "PBEsol": -2.4, "LDA": -2.5, "methods_agree_on_the_sign": "yes"}, "the wurtzite phase's C33, in GPa": {"r²SCAN+rVV10": 56, "r²SCAN": 55, "PBEsol": 56, "LDA": 59, "methods_agree_on_the_sign": "yes"}}, "r²SCAN+rVV10_structure_of_the_wurtzite_phase": {"cell_A": [[9.414, 0.0, 0.0], [0.0, 10.87, 0.0], [0.0, 0.0, 10.647]], "fractional_positions": {"Ga": "0.9981 0.0026 0.9999; 0.1641 0.2508 0.9986; 0.0016 0.1679 0.2496; 0.1596 0.4161 0.2459; 0.9952 0.9993 0.4986; 0.1598 0.2516 0.4984; 0.9994 0.1668 0.7483; 0.1629 0.4170 0.7555; 0.9970 0.5010 0.9996; 0.1633 0.7498 0.0010; 0.0016 0.6675 0.2488; 0.1616 0.9165 0.2443; 0.9938 0.4987 0.5003; 0.1594 0.7537 0.4979; 0.0017 0.6644 0.7495; 0.1601 0.9141 0.7574; 0.3316 0.0005 0.9995; 0.5003 0.2464 0.0076; 0.3287 0.1714 0.2452; 0.5055 0.4100 0.2444; 0.5069 0.2458 0.4905; 0.3292 0.1611 0.7539; 0.3289 0.5032 0.0105; 0.4970 0.7518 0.9939; 0.3288 0.6765 0.2467; 0.4998 0.9213 0.2413; 0.5043 0.7540 0.5079; 0.3278 0.6709 0.7546; 0.5017 0.9164 0.7571; 0.6686 0.0016 0.9984; 0.8329 0.2497 0.9984; 0.6705 0.1640 0.2490; 0.8367 0.4115 0.2503; 0.6752 0.9962 0.4969; 0.8336 0.2486 0.4983; 0.6679 0.1579 0.7450; 0.8394 0.4148 0.7505; 0.6700 0.4997 0.0034; 0.8367 0.7531 0.9944; 0.8389 0.9210 0.2476; 0.6769 0.4966 0.5048; 0.8371 0.7505 0.5078; 0.6709 0.6691 0.7490; 0.8363 0.9175 0.7501", "Gd": "0.3373 0.0009 0.5016; 0.5036 0.4052 0.7612; 0.3324 0.5019 0.4895; 0.6652 0.6729 0.2572", "N": "0.0008 0.0056 0.1820; 0.1637 0.2523 0.1801; 0.9980 0.1637 0.4344; 0.1411 0.4086 0.4245; 0.0007 0.0013 0.6837; 0.1670 0.2505 0.6852; 0.9992 0.1675 0.9320; 0.1650 0.4179 0.9398; 0.9965 0.5021 0.1825; 0.1627 0.7504 0.1824; 0.9973 0.6637 0.4348; 0.1468 0.9124 0.4245; 0.0013 0.4986 0.6846; 0.1635 0.7522 0.6836; 0.0003 0.6656 0.9322; 0.1630 0.9163 0.9404; 0.3293 0.0038 0.1864; 0.5017 0.2428 0.1875; 0.3299 0.1893 0.4238; 0.5266 0.4080 0.4271; 0.3289 0.9935 0.7106; 0.4970 0.2209 0.6699; 0.3328 0.1693 0.9376; 0.4965 0.4170 0.9676; 0.3326 0.5026 0.1985; 0.4809 0.7616 0.1707; 0.3344 0.6952 0.4277; 0.5249 0.9077 0.4215; 0.3203 0.5073 0.6970; 0.4980 0.7507 0.6920; 0.3296 0.6673 0.9374; 0.5015 0.9198 0.9382; 0.6703 0.0000 0.1811; 0.8355 0.2472 0.1830; 0.6727 0.1605 0.4319; 0.8349 0.4132 0.4338; 0.6684 0.9927 0.6824; 0.8316 0.2486 0.6835; 0.6652 0.1684 0.9312; 0.8332 0.4154 0.9335; 0.6726 0.4857 0.1814; 0.8522 0.7613 0.1743; 0.6688 0.6649 0.4651; 0.8362 0.9121 0.4327; 0.6847 0.5057 0.6845; 0.8388 0.7524 0.6902; 0.6670 0.6669 0.9362; 0.8337 0.9198 0.9323"}}, "run_times": ["one phase's search with PET-MAD, and its r²SCAN+rVV10 relaxations in our DFT code (96 atoms): 164 s on 4 vCPUs (AMD EPYC).", "one phase's search with PET-MAD, and its r²SCAN+rVV10 relaxations in our DFT code (96 atoms): 156 s on 8 vCPUs (AMD EPYC).", "one phase's r²SCAN+rVV10 relaxations in our DFT code as a clamped film, with starts and steps from PET-MAD (96 atoms): 114 s on 8 vCPUs (AMD EPYC).", "r²SCAN+rVV10 relaxations and responses to fields and strains, for 1 phase, in our DFT code (96 atoms): 4,369 s on 16 vCPUs (Intel Xeon).", "the phases relaxed again in r²SCAN, in our DFT code, with steps from PET-MAD (96 atoms): 159 s on 8 vCPUs (AMD EPYC 9755).", "r²SCAN relaxations and responses to fields and strains, for 1 phase, in our DFT code (96 atoms): 3,551 s on 16 vCPUs (Intel Xeon).", "the phases relaxed again in PBEsol, in our DFT code, with steps from PET-MAD (96 atoms): 131 s on 8 vCPUs (Intel Xeon).", "PBEsol relaxations and responses to fields and strains, for 1 phase, in our DFT code (96 atoms): 2,317 s on 16 vCPUs (AMD EPYC).", "the phases relaxed again in LDA, in our DFT code, with steps from PET-MAD (96 atoms): 66 s on 8 vCPUs (AMD EPYC 9755).", "LDA relaxations and responses to fields and strains, for 1 phase, in our DFT code (96 atoms): 1,770 s on 16 vCPUs (AMD EPYC).", "HSE06 single points in our DFT code, with a search for lower electronic states (96 atoms): 284 s on 16 vCPUs (Intel Xeon)."]}